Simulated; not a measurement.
{"formula": "Mg2Co12P7", "space_group": "P-6", "property": "magnetocrystalline anisotropy and orbital moments", "method": {"name": "r²SCAN with spin–orbit coupling, in the projected form, by second variation, summed by tetrahedra, without the spins' canting", "program": "dft", "known_error": "On 20 ferromagnetic metals in our tests, given their measured structures and orders, it had the measured easy direction for 16 and the anisotropy constant within a factor of two for 10, but another order can reverse its sign. r²SCAN has no unique form for spins that can tilt. On 60 random magnets with small cells, in the DFT code but with smearing, older PAW data and coarser k-meshes, the spin–orbit part in its multicollinear form, which we trust less, differed from the projected form's by a median of 21%, and had the other sign for 6."}, "notes": ["The anisotropy field is 2K/M, the magnetic hardness is √(K/μ₀M²), and the bound on the energy product is for a coercivity as large as that field.", "The anisotropy is for 0 K, and includes the dipolar energy. We haven't tested the orbital moments against measurements.", "An element's sites are numbered as they come in the structure.", "The remaining notes are on the crystal's structure and ground state.", "r²SCAN can give a metal moments that are too large, or that the real one lacks, and can choose the wrong order."], "values": {"anisotropy_constant_MJ_per_m3": 0.17, "anisotropy_energy_meV_per_magnetic_atom": 0.085, "easy_axis": "c", "direction_is_clear_of_the_k_point_error": true, "anisotropy_field_T": 2.2, "magnetic_hardness_parameter": 2.31, "bound_on_the_energy_product_kJ_per_m3": 8, "spin_magnetisation_T": 0.2, "orbital_moments_μB": {"spins along c": {"Co2": -0.005, "Co4": 0.037}, "spins along a": {"Co2": -0.001, "Co4": 0.036}}}, "structure": {"cell": {"a": 8.862, "c": 3.467}, "sites": [["Mg", "1a", 0, 0, 0], ["Mg", "1d", "1/3", "2/3", 0.5], ["Co", "3j", 0.104, 0.396, 0], ["Co", "3j", 0.3924, 0.215, 0], ["Co", "3k", 0.0503, 0.7734, 0.5], ["Co", "3k", 0.5339, 0.0992, 0.5], ["P", "1e", "2/3", "1/3", 0], ["P", "3j", 0.079, 0.6271, 0], ["P", "3k", 0.2589, 0.0423, 0.5]], "relaxed_in": "r²SCAN", "starting_structure": "a measured one from the Crystallography Open Database"}, "ground_state": {"method": "r²SCAN", "program": "dft", "energy_above_hull_meV_per_atom": 0, "magnetic_order": "ferromagnetic"}, "notes_on_the_results": {"notes": ["Spin–orbit coupling is added to the collinear state by second variation. In r²SCAN the spin moments within atomic spheres are Co1 0.23, Co2 0.22, Co3 0.13, Co4 1.03, P1 −0.03 μB.", "The easy axis is c. Spins at right angles to it, along a, cost 0.085 meV per magnetic atom more, so K = 0.174 MJ/m³, to within about 0.033 from the k-points and how they are summed.", "In meV per magnetic atom, the energy along a less that along c is made of +0.065 from spin–orbit coupling in second variation with smearing, +0.017 from removing the smearing and +0.002 from the dipolar fields between the atoms (without a sample's shape). Half the change in each element's spin–orbit energy is Mg +0.000, Co +0.067, P −0.001. That splits what two elements cause together equally between them, and would add up to the first part if second order were exact.", "Orbital moments are means over a site's atoms, projected on orthogonalised (Löwdin) atomic orbitals, in second variation, and positive where parallel to the atom's spin.", "The dipolar part is summed over the spin density of the run without spin–orbit coupling. It leaves out each atom's field on itself, taking an atom to be all the points that lie nearest to it. With touching spheres as the atoms, it would be +0.003 meV per magnetic atom, in place of +0.002.", "In its projected form, r²SCAN sees the spin density only along the direction that is being tested, so a tilt of the spins away from that direction has no exchange field. Symmetry lets the spins cant when they lie along some of these directions. The projected form leaves out the energy of that canting, which can exceed the whole anisotropy, and reverse its sign.", "The finest k-mesh has 2,200 points. The directions' energies are summed on it by tetrahedra, which have no smearing but converge more slowly with the k-mesh. The density, the spin and orbital moments and the elements' shares have a Gaussian smearing of 0.1 eV. The PAW data and the cutoff, of 561 eV, are the defaults of the DFT code."]}, "run_times": {"this_property": ["r²SCAN single point (21 atoms, 275 k-points, spin-polarised): 48 s on 8 vCPUs (Intel Xeon).", "NumPy and SciPy, dipolar sum over the spin density: 11 s on 8 vCPUs (Intel Xeon).", "r²SCAN single point with force-theorem magnetic anisotropy, continued from the converged state (21 atoms, 275 k-points, 2,200-point k-mesh for the non-self-consistent bands, spin-polarised): 10 min on 8 vCPUs (Intel Xeon).", "Together these used 89 vCPU-minutes."]}}